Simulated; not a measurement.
{"formula": "RbCu2(CN)3·H2O", "space_group": "P2_1/c", "property": "band gap", "method": {"name": "HSE06, without phonons or spin–orbit coupling, but for the values that name the coupling", "program": "dft", "known_error": "In our tests on 80 compounds of Cu or Ag, HSE06 missed the measured gap by 0.35 eV on average, and was usually too narrow."}, "notes": ["HSE06's band edges were sought on its k-mesh, at points where the ground state's bands lie at or near their edges, and where its own levels pointed to a narrower gap. So a place that symmetry doesn't fix is usually taken from those bands, and is only rough.", "Coordinates of k are in the reciprocal axes of the conventional cell."], "values": {"band_gap_eV": 3.68, "gap_type": "indirect", "valence_top_at": "near k = (0, 0.26, 0)", "conduction_bottom_at": "zone-boundary point k = (0.5, 0, 0)", "least_direct_gap_eV": 3.76, "least_direct_gap_at": "near k = (0, 0.12, 0)", "band_gap_with_spin_orbit_eV": 3.67}, "structure": {"cell": {"a": 12.065, "b": 8.374, "c": 6.96, "beta": 94.16}, "sites": [["Rb", "4e", 0.1981, 0.053, 0.1266], ["Cu", "4e", 0.056, 0.6052, 0.1028], ["Cu", "4e", 0.4043, 0.7282, 0.3293], ["C", "4e", 0.0334, 0.0912, 0.7178], ["C", "4e", 0.278, 0.7143, 0.953], ["C", "4e", 0.4662, 0.5317, 0.2715], ["O", "4e", 0.3291, 0.2175, 0.4306], ["N", "4e", 0.0196, 0.206, 0.8098], ["N", "4e", 0.1939, 0.6753, 0.0121], ["N", "4e", 0.4915, 0.5893, 0.7641], ["H", "4e", 0.3687, 0.1373, 0.5086], ["H", "4e", 0.3881, 0.2248, 0.8729]], "relaxed_in": "r²SCAN+rVV10", "starting_structure": "a measured one from the Crystallography Open Database"}, "ground_state": {"method": "r²SCAN+rVV10", "program": "dft", "energy_above_hull_meV_per_atom": 213, "band_gap_eV": 2.41, "magnetic_order": "none"}, "notes_on_the_results": {"notes": ["The gap with spin–orbit coupling is HSE06's, less the 0.01 eV that the coupling takes from the gap in r²SCAN on this structure.", "The remaining notes are on the crystal's structure and ground state.", "Its volume ends 7% smaller and its cell's c ends 7% shorter than in the measured structure from which it began."]}, "run_times": {"this_property": ["HSE06 single point with band energies (48 atoms, 18 k-points, bands at 9 k-points): 70 s on 32 vCPUs (Intel Xeon).", "r²SCAN single point, 2 runs (48 atoms): 20 s (75 k-points) and 21 s (18 k-points) on 16 vCPUs.", "r²SCAN single point with band energies, 3 runs (48 atoms, 18 k-points): from 34 s (bands at 37 k-points) to 48 s (bands at 49 k-points) on 16 vCPUs (Intel Xeon), summing to 2.0 min.", "r²SCAN+SOC single point with band energies (48 atoms, 18 k-points, with a search for the band edges over many further k-points): 39 s on 16 vCPUs (AMD EPYC).", "Together these used 91 vCPU-minutes.", "Of these, the runs added for a study of the band edges with spin–orbit coupling (methods run: r²SCAN, r²SCAN+SOC) used 54 vCPU-minutes.", "A calculation may also rest on runs that weren't added for it."]}}